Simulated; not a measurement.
{"formula": "In2AsP", "space_group": "R3m", "property": "point defect", "of": {"defect": "O on As's site"}, "method": {"name": "r²SCAN+rVV10 supercell at one k-point, searched from several starting structures in PBEsol, corrected for its size, and set against HSE06's band edges", "program": "VASP 6.6.1, with our DFT code for the band edges and the permittivity, and pydefect 0.10.1 for the correction", "known_error": "Twenty donors' levels were 0.15 eV from measured ones on average, but the seven deeper than 0.1 eV were 0.4 off and the worst 1.4; formation energies were 0.5 eV off for Schottky and Frenkel pairs, nearly all in halides, and a like calculation of neutral oxygen vacancies was 0.8 eV off."}, "notes": ["O₂ is taken as no richer than at 1000 K and 1 bar, and all else is at 0 K.", "Only the nearest neighbours are listed, so longer bonds may be left out."], "caution": "Some of these results are doubtful; see the notes after them.", "structure": {"cell": {"a": 4.23, "c": 20.728}, "sites": [["In", "3a", 0, 0, 0], ["In", "3a", 0, 0, 0.4955], ["As", "3a", 0, 0, 0.6224], ["P", "3a", 0, 0, 0.1231]], "relaxed_in": "r²SCAN+rVV10", "starting_structure": "a calculated one from the Alexandria database"}, "values": {"host_band_gap_eV": 0.83, "stable_charges": [1, 0], "transition_levels": [{"charges": "+1/0", "above_valence_band_eV": 0.82, "below_conduction_band_eV": 0.01, "kind": "shallow donor"}], "formation_energy_with_fermi_level_at_valence_band_top_eV": {"+1": 1.06, "0": 1.89}, "formation_energy_with_fermi_level_in_mid_gap_eV": 1.48, "growth_for_these_energies": {"favours_the_defect": "most", "chemical_potentials_from_elements_at_0_K_eV": {"O": -3.3, "As": -0.72}, "in_equilibrium_with": ["the phases into which the crystal would decompose, in its place", "elemental In", "solid InP from the Materials Project", "solid In₂O(PO₄) from the Materials Project"]}}, "ground_state": {"method": "r²SCAN+rVV10", "program": "our DFT code", "energy_above_hull_meV_per_atom": 6, "magnetic_order": "none"}, "notes_on_the_results": {"notes": ["Charges from +1 to −1 were calculated, in a supercell of 48 atoms whose images lie 11.2 Å apart. There, at one mean-value k-point, away from Γ, VASP relaxed eight defect structures with PBEsol, and then, with r²SCAN+rVV10, the best at each charge that the defect held. A relaxation stops, often at its first step in the second functional, once it is predicted to gain under 4 meV more in the first or 8 meV in the second, and that gain is counted. One that runs out of steps may have up to 50 meV left. The size correction (after Kumagai and Oba) uses a static permittivity of 13.9 to 14.0 by axis. Across a direct gap of only 0.54 eV that permittivity may be too large, and so the correction too small.", "Aligned by the mean electrostatic potential, HSE06's valence-band top lies 0.18 eV below r²SCAN+rVV10's, and its conduction-band bottom 0.14 eV above r²SCAN+rVV10's, whose gap is 0.52 eV with the supercell's settings. Unless it is said below, a deep level stays put while those edges move, so its depth changes by that edge's shift.", "The level (+1/0) is shallow: no deeper state of its electron was found by a search that began in PBEsol, and a hydrogen-like model with a calculated band mass of 0.069 free-electron masses binds it by under 0.01 eV.", "At a charge of +1, it has 4 In at 2.31 to 2.37 Å, where As had 4 In at 2.61 Å.", "These energies put the crystal 6 meV per atom above its competing phases of other formulas, which is within the functional's error, so it is taken as level with them, which narrows the chemical potentials' range or fixes them.", "With the Fermi level at the valence-band top, the formation energy is 3.12 eV at a charge of −1. By these runs that charge is never stable, and in a larger cell the defect may not keep it.", "Another form of this crystal is 4 meV per atom lower, so this one may be unstable to a distortion that this supercell can't hold.", "The remaining notes are on the crystal's structure and ground state.", "At its size, the gap in r²SCAN+rVV10 is typically 20 to 40% too narrow, by our tests, and can be under half the real one."]}, "run_times": {"this_property": ["Our DFT code, r²SCAN single point, 2 runs (4 atoms): 6 s (108 k-points) and 7 s (392 k-points) on 4 vCPUs (AMD EPYC).", "Our DFT code, r²SCAN single point with band energies, 5 runs (4 atoms): from 6 s (242 k-points, bands at 19 k-points) to 13 s (242 k-points, bands at 150 k-points) on 4 vCPUs (AMD EPYC), summing to 38 s.", "Our DFT code, HSE06 single point with band energies (4 atoms, 196 k-points, bands at 2 k-points): 26 s on 16 vCPUs (AMD EPYC).", "Our DFT code, r²SCAN DFPT Γ-point phonons, permittivity and Born charges with their ground state (4 atoms, 392 k-points, further k-points of its own for the field's response): 47 s on 16 vCPUs (AMD EPYC).", "pydefect, finite-size charge corrections, 8 runs: 2 to 3 s each on 4 vCPUs (AMD EPYC), summing to 17 s.", "Its runs, timed or not, include those on the perfect crystal, and any on an element, but not those behind its hull of competing phases."]}}